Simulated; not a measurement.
{"formula": "Mn2V2O7", "space_group": "P2_1/c", "property": "Bader charges", "method": {"name": "r²SCAN+U (U = 1.7 eV on Mn and 1 eV on V), with Bader's analysis of the density", "program": "our DFT code", "known_error": "In our tests on over 100 crystals, our DFT code's and VASP's mean charges of an element differed by 0.01 e in the median, and by about 0.3 e at most, in perchlorates, where our DFT code's match a calculation with all the electrons."}, "notes": ["Sites are numbered by element in the order of the structure's list, and are given only where an element's atoms differ by 0.05 e or more.", "A Bader charge is not an oxidation state: in a salt it's usually smaller, and in an alloy it also counts how the atoms share the space.", "Our own script averages the atoms' charges, and gives any maximum of the density on a bond between two like atoms of a non-metal or metalloid to those atoms.", "The remaining notes are on the crystal's structure and ground state.", "In our tests on oxides of divalent Mn or Ni, the gap in r²SCAN with a U was mostly too narrow, by up to 1.8 eV.", "r²SCAN+U can choose the wrong magnetic order, or give one to a crystal that really has none."], "caution": "The crystal's structure or ground state is in some doubt; see the notes after the results.", "values": {"mean_charges_e": {"Mn": 1.63, "V": 2.3, "O": -1.12}, "charges_of_unlike_sites_e": {"O1": -1.07, "O2": -1.12, "O3": -1.12, "O4": -1.16}, "mean_basin_volumes_Å3": {"Mn": 10.4, "V": 7.2, "O": 14.9}}, "structure": {"cell": {"a": 4.957, "b": 10.43, "c": 5.445, "beta": 97.53}, "sites": [["Mn", "4e", 0.3935, 0.1536, 0.5977], ["V", "4e", 0.1448, 0.6192, 0.3338], ["O", "2a", 0, 0, 0], ["O", "4e", 0.1188, 0.2142, 0.2859], ["O", "4e", 0.2958, 0.5421, 0.1126], ["O", "4e", 0.3864, 0.6926, 0.5418]], "relaxed_in": "r²SCAN+U (U = 1.7 eV on Mn and 1 eV on V)", "starting_structure": "a calculated one from the Alexandria database"}, "ground_state": {"method": "r²SCAN+U", "program": "our DFT code", "energy_above_hull_meV_per_atom": 6, "magnetic_order": "antiferromagnetic"}, "notes_on_the_results": {"notes": ["The remaining notes are on the crystal's structure and ground state.", "The crystal lies 6 meV per atom above another structure of this formula, a measured one (COD 9009314) in space group C2/m."]}, "run_times": {"this_property": ["Our DFT code, r²SCAN+U single point with Bader charges (44 atoms, 72 k-points, spin-polarised): 1.8 min on 16 vCPUs (AMD EPYC)."]}}